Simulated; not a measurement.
{"material": "amorphous Si₉₀P₁₀ oxide", "family": "silicate glasses and oxynitrides", "design": {"base": "Si", "second": "P", "second_percent": 10, "third": null, "third_percent": 0, "fourth": null, "fourth_percent": 0, "nitrogen": 0}, "nominal_atomic_percent": {"O": 67.21, "P": 3.28, "Si": 29.51}, "method": "One cell of this glass, which learned potentials quenched from the melt and DFT then relaxed. One cell's values scatter about the glass's. Springs kept the hot anions from pairing. So fast a quench leaves more disorder than a real glass has, and the composition may really crystallise or unmix. VASP then calculated the cells in r²SCAN+rVV10 at one k-point, without spin. A cell counts as relaxed if no force is over 0.15 eV/Å. A learned potential proposes how the ions follow a strain or a field, and directions in which it slides are pinned. That can leave one cell's modulus a fifth too high. The moduli are Voigt's averages, an upper bound. Neighbours are counted within 1.32 times the cation's usual distance to its three nearest anions, and their means are over the cations. The mean bond length averages each kind of bond's median. The formation energy is from the elements' crystals and molecules, whose runs had their own cutoff and k-meshes, with no correction. The electrons' responses are plain r²SCAN's. The spectrum is of independent electrons on a finer mesh, with the empty bands raised by HSE06's shift. Tauc's line is fitted where α is 30,000 to 200,000 per cm, and no gap is given where it ends well below the cells' lowest transitions. The index is at 633 nm, from ε∞ in a finite field, with that spectrum's dispersion.", "check_against_measurements": {"summary": "Against measurements on dense films and bulk glasses of oxides and oxynitrides, this method's mean error, and its root-mean-square error in a change, were: density 1% low and 5% (45 cases); Young's modulus 18% low and 21% (29 cases); index 1% high and 3% (34 cases); dielectric constant κ 3% low and 37% (76 cases); Tauc gap 13% low and 23% (31 cases, and 1 with no value). Over amorphous materials of all sorts, they were 1% high and 2% for 50 bond lengths, and 1% high and 13% for 53 coordination numbers. No formation energy or thermal conductivity was compared.", "properties": {"density": {"bar": "met", "least_change_taken_as_resolved": "12%"}, "Young's modulus": {"bar": "missed, with an error in a change of 21% (23% among films), against a bar of 11% and 64% for predicting no change", "least_change_taken_as_resolved": "26%"}, "refractive index": {"bar": "missed, with an error in a change of 4.1% among films, against a bar of 3.5% and 19% for predicting no change", "least_change_taken_as_resolved": "7%"}, "dielectric constant κ": {"bar": "missed, with an error in a change of 37% (45% among films), against a bar of 15% and 90% for predicting no change", "least_change_taken_as_resolved": "57%"}, "Tauc gap": {"bar": "missed, with an error in a change of 23%, against a bar of 9% and 39% for predicting no change", "least_change_taken_as_resolved": "26%"}, "mean bond length": {"bar": "missed, with an error in a change of 2.7% among films, against a bar of 2% and 22% for predicting no change", "least_change_taken_as_resolved": "4%"}, "mean coordination number": {"bar": "missed, with an error in a change of 13% (15% among films), against a bar of 10% and 69% for predicting no change", "least_change_taken_as_resolved": "17%"}}}, "atoms_in_the_cell": {"O": 68, "P": 4, "Si": 29}, "density_g_per_cm3": 2.24, "youngs_modulus_gpa": 61.761, "mean_coordination": 4.03, "mean_bond_length_angstrom": 1.611, "formation_energy_ev_per_atom": -2.85, "bulk_modulus_gpa": 35.361, "shear_modulus_gpa": 25.544, "failures": [], "structure_from_the_learned_potential": {"cubic_cell_side_angstrom": 11.453, "positions_angstrom": {"O": [[9.81, 4.129, 5.57], [0.368, 8.332, 9.6], [8.165, 9.446, 0.773], [5.761, 10.456, 5.874], [8.156, 7.077, 2.069], [11.222, 1.669, 9.465], [3.151, 9.996, 5.973], [10.837, 6.459, 3.292], [2.264, 0.586, 1.03], [3.715, 8.211, 3.264], [10.71, 9.219, 5.397], [7.53, 2.934, 5.776], [7.41, 2.339, 0.196], [4.192, 5.987, 7.678], [2.625, 2.768, 2.373], [11.3, 5.68, 0.71], [1.936, 0.071, 9.978], [8.22, 10.222, 5.147], [6.938, 5.157, 3.641], [10.389, 7.984, 1.147], [1.666, 9.517, 3.789], [3.72, 2.154, 8.795], [3.686, 2.478, 11.409], [1.06, 4.773, 3.141], [7.443, 5.581, 6.032], [9.322, 9.251, 10.109], [0.395, 3.268, 1.096], [6.774, 9.437, 10.057], [4.75, 1.286, 1.982], [4.388, 11.182, 7.984], [9.354, 9.336, 3.078], [10.369, 0.078, 4.287], [7.953, 2.26, 9.156], [11.366, 3.717, 7.838], [1.738, 6.909, 4.479], [6.302, 8.74, 3.912], [9.991, 8.341, 7.7], [6.966, 4.815, 1.164], [2.781, 8.006, 8.93], [10.775, 4.03, 10.409], [9.455, 3.941, 1.047], [11.013, 10.652, 8.753], [4.843, 8.637, 7.487], [5.307, 1.826, 4.554], [0.167, 11.135, 11.384], [1.137, 6.061, 8.765], [5.853, 0.993, 9.774], [1.021, 8.146, 7.208], [1.41, 7.532, 1.975], [8.196, 11.446, 10.697], [1.483, 0.349, 4.966], [6.22, 4.357, 8.628], [0.84, 4.54, 5.5], [1.712, 3.357, 9.855], [8.712, 4.299, 7.819], [5.595, 6.844, 2.226], [5.658, 1.865, 7.161], [0.282, 2.144, 3.403], [3.744, 11.249, 3.783], [2.32, 9.623, 0.314], [11.272, 2.021, 5.949], [5.236, 6.863, 9.59], [8.12, 4.569, 10.367], [5.283, 4.14, 5.593], [4.032, 4.533, 9.969], [5.163, 6.654, 4.862], [10.944, 6.591, 5.728], [6.407, 11.251, 3.446]], "P": [[1.774, 10.935, 0.034], [1.326, 7.5, 8.627], [10.862, 4.249, 0.467], [7.999, 9.848, 10.716]], "Si": [[9.695, 10.07, 4.478], [7.94, 3.87, 0.347], [4.252, 7.481, 8.405], [4.521, 10.07, 6.829], [0.235, 3.216, 9.294], [0.106, 1.116, 4.645], [2.511, 10.621, 4.619], [8.988, 8.448, 1.795], [5.053, 0.68, 3.455], [0.276, 0.198, 9.787], [10.504, 9.122, 9.014], [6.705, 10.145, 4.603], [4.935, 1.167, 8.426], [11.0, 8.003, 6.427], [5.162, 7.644, 3.568], [1.12, 3.285, 2.641], [4.987, 5.346, 8.976], [7.324, 1.34, 10.337], [11.217, 3.622, 6.23], [5.924, 2.656, 5.781], [3.356, 1.773, 1.341], [8.371, 4.26, 6.24], [6.962, 5.995, 2.259], [3.282, 3.12, 9.998], [0.471, 5.839, 4.483], [6.151, 5.403, 5.056], [2.118, 8.008, 3.364], [11.382, 6.911, 1.849], [7.728, 3.866, 8.975]]}}, "structure_relaxed_by_dft": {"cubic_cell_side_angstrom": 11.453, "positions_angstrom": {"O": [[9.808, 4.14, 5.56], [0.358, 8.32, 9.595], [8.168, 9.449, 0.767], [5.754, 10.443, 5.872], [8.159, 7.078, 2.071], [11.229, 1.667, 9.481], [3.142, 9.999, 5.979], [10.842, 6.462, 3.281], [2.274, 0.573, 1.031], [3.718, 8.226, 3.267], [10.717, 9.22, 5.392], [7.529, 2.948, 5.788], [7.43, 2.338, 0.196], [4.187, 5.979, 7.672], [2.626, 2.758, 2.377], [11.309, 5.679, 0.71], [1.94, 0.054, 9.982], [8.223, 10.209, 5.149], [6.934, 5.168, 3.651], [10.385, 7.985, 1.131], [1.665, 9.526, 3.785], [3.711, 2.14, 8.8], [3.68, 2.472, 11.408], [1.049, 4.762, 3.15], [7.434, 5.593, 6.04], [9.3, 9.245, 10.096], [0.402, 3.271, 1.091], [6.755, 9.45, 10.074], [4.757, 1.283, 1.983], [4.395, 11.176, 7.989], [9.359, 9.337, 3.072], [10.364, 0.079, 4.284], [7.976, 2.268, 9.152], [11.357, 3.71, 7.837], [1.739, 6.918, 4.471], [6.312, 8.732, 3.91], [9.988, 8.337, 7.693], [6.974, 4.811, 1.176], [2.763, 7.981, 8.932], [10.777, 4.031, 10.413], [9.467, 3.96, 1.05], [11.009, 10.647, 8.765], [4.828, 8.629, 7.488], [5.319, 1.827, 4.556], [0.175, 11.124, 11.396], [1.109, 6.05, 8.757], [5.866, 1.004, 9.77], [1.017, 8.133, 7.208], [1.414, 7.54, 1.968], [8.207, 11.441, 10.686], [1.477, 0.356, 4.97], [6.232, 4.36, 8.623], [0.845, 4.552, 5.509], [1.713, 3.364, 9.853], [8.724, 4.324, 7.82], [5.592, 6.844, 2.222], [5.654, 1.871, 7.166], [0.276, 2.133, 3.387], [3.744, 11.258, 3.794], [2.32, 9.61, 0.315], [11.265, 2.031, 5.938], [5.231, 6.862, 9.589], [8.125, 4.575, 10.372], [5.277, 4.144, 5.6], [4.042, 4.524, 9.962], [5.152, 6.661, 4.861], [10.936, 6.593, 5.713], [6.408, 11.243, 3.45]], "P": [[1.783, 10.923, 0.039], [1.31, 7.486, 8.627], [10.87, 4.252, 0.465], [7.99, 9.85, 10.716]], "Si": [[9.697, 10.069, 4.474], [7.949, 3.873, 0.353], [4.241, 7.471, 8.407], [4.516, 10.064, 6.833], [0.236, 3.217, 9.294], [0.099, 1.12, 4.64], [2.506, 10.629, 4.623], [8.988, 8.45, 1.789], [5.057, 0.681, 3.459], [0.279, 0.192, 9.798], [10.49, 9.117, 9.015], [6.706, 10.136, 4.606], [4.936, 1.166, 8.429], [10.996, 8.001, 6.421], [5.162, 7.647, 3.563], [1.12, 3.278, 2.639], [4.993, 5.342, 8.971], [7.341, 1.343, 10.331], [11.213, 3.631, 6.228], [5.922, 2.66, 5.788], [3.36, 1.767, 1.342], [8.374, 4.277, 6.242], [6.963, 5.998, 2.264], [3.282, 3.117, 9.997], [0.476, 5.84, 4.478], [6.14, 5.411, 5.065], [2.121, 8.018, 3.357], [11.384, 6.92, 1.837], [7.742, 3.876, 8.974]]}}, "run_times": ["melt and quench on the learned potential PET-MAD-S 1.6 (with VASP's single points, to correct its pressure), 6 runs (97 to 101 atoms): 4,545 to 7,631 s each on 4 vCPUs (AMD EPYC).", "r²SCAN+rVV10 relaxation in VASP, 6 runs (97 to 101 atoms): 216 to 475 s each on 16 vCPUs (AMD EPYC, Intel Xeon).", "r²SCAN response to a field in VASP, 4 runs (97 to 101 atoms): 629 to 1,454 s each on 16 vCPUs (AMD EPYC, Intel Xeon).", "r²SCAN response to a field in VASP (again, by damped steps, as the Born charges had missed their sum rule), 2 runs (97 to 101 atoms): 1,678 to 1,709 s each on 16 vCPUs (AMD EPYC).", "r²SCAN+rVV10 force constants in VASP, 4 runs (97 to 101 atoms): 561 to 682 s each on 16 vCPUs (AMD EPYC).", "r²SCAN+rVV10 elastic constants in VASP, 6 runs (97 to 101 atoms): 649 to 1,485 s each on 16 vCPUs (AMD EPYC, Intel Xeon).", "HSE06 levels in VASP, 4 runs (97 to 101 atoms): 145 to 204 s each on 16 vCPUs (AMD EPYC).", "r²SCAN optical spectrum in VASP, 4 runs (97 to 101 atoms): 343 to 603 s each on 16 vCPUs (AMD EPYC, Intel Xeon)."]}